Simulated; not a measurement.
{"formula": "BaMoAsO6", "space_group": "P312", "property": "magnetic ground state among collinear orders", "method": {"name": "r²SCAN+U (U = 2.7 eV on Mo)", "program": "dft", "known_error": "On oxides and halides with a U in our tests, it told rightly whether a magnet has a net moment or is an antiferromagnet in 158 of 184, missed measured ordered moments by 0.3 μB on average, and gave an order to 10 of 11 that really have none. Its competing phases and elements may have used one too. Put on one zero, their energies agreed within 0.13 meV per atom in nine of ten, but about one magnetic run in fifty ended in another state."}, "notes": ["The moments are spins alone, and a site's is that within a sphere whose radius is about 0.4 of its atom's shortest bond. That holds only a third to three quarters of a 4d or 5d ion's spin.", "The gap in r²SCAN+U may be too narrow, but a U on Mo or W can also open a gap in a crystal that is really a metal.", "A U can give moments to a compound with one d electron that really has none, as it does the metal SrVO₃, and VO₂, whose ions really pair."], "caution": "Some of these results are doubtful; see the notes after them.", "structure": {"cell": {"a": 5.158, "c": 5.677}, "sites": [["Ba", "1a", 0, 0, 0], ["Mo", "1d", "1/3", "2/3", 0.5], ["As", "1f", "2/3", "1/3", 0.5], ["O", "6l", 0.4106, 0.0175, 0.3107]], "relaxed_in": "r²SCAN+U (U = 2.7 eV on Mo)", "starting_structure": "a calculated one from the Alexandria database"}, "values": {"magnetic_order": "antiferromagnetic", "kind_of_order_is_decided_in_this_method": true, "net_moment_μB_per_formula_unit": 0.0, "site_moments_μB": {"Mo": [0.55, -0.55]}, "list_of_orders": [{"order": "the ground state's order (spins opposed in 2/3 of the Mo–Mo pairs at 5.16 Å and all at 5.68 Å)", "energy_meV_per_magnetic_atom": -13.7}, {"order": "spins opposed in 2/3 of the Mo–Mo pairs at 5.16 Å and none at 5.68 Å", "energy_meV_per_magnetic_atom": -13.6}, {"order": "spins opposed in none of the Mo–Mo pairs at 5.16 Å and all at 5.68 Å", "energy_meV_per_magnetic_atom": -0.1}, {"order": "parallel spins", "energy_meV_per_magnetic_atom": 0}]}, "ground_state": {"method": "r²SCAN+U", "program": "dft", "energy_above_hull_meV_per_atom": 54}, "notes_on_the_results": {"notes": ["By their coarse meshes of k-points, the list's energies can be several meV off.", "Spins are opposed in 2/3 of the Mo–Mo pairs at 5.16 Å and in all at 5.68 Å. The spins form alternating (101) layers, 3.5 Å apart.", "This is the lowest state found from five collinear starts. The list's distances and energies, per Mo, are from rougher runs with fewer k-points, on the structure relaxed from parallel spins. With the full k-points, and relaxed only where that promised a gain, this state lies 13.6 meV per Mo below parallel spins. Relaxing this order promised next to no gain, so its structure is the one to which the parallel start relaxed. The list leaves out the state without moments, which lies at +569.", "The electrons with a U may settle in several states, and this is the lowest that a search found in this cell."]}}